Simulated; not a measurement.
{"formula": "RhPt3Sn2", "space_group": "Pmc2_1", "property": "electric field gradients and quadrupole couplings", "method": {"name": "r²SCAN", "program": "dft", "known_error": "These runs use's own PAW data, which differ from the ground state's."}, "notes": ["The gradients are for atoms at rest. Vzz is the tensor's principal value of largest size. A site's number counts its element's sites in the structure's order.", "Spin–orbit coupling is left out, which can move the gradients at and beside Pt and Sn. In our tests it moved some heavy elements' by next to nothing, and Bi's in Bi₂Se₃ by over half."], "caution": "Some of these results are doubtful; see the notes after them.", "values": {"sites": {"Rh": {"Vzz_1e21_V_per_m2": -4.36, "asymmetry": 0.97}, "Pt1": {"Vzz_1e21_V_per_m2": 14.0, "asymmetry": 0.37, "Vzz_axis": "at 30° to its shortest bond (to Sn)"}, "Pt2": {"Vzz_1e21_V_per_m2": 13.1, "asymmetry": 0.62, "Vzz_axis": "at 24° to its shortest bond (to Sn)"}, "Pt3": {"Vzz_1e21_V_per_m2": 12.7, "asymmetry": 0.63, "Vzz_axis": "at 53° to its shortest bond (to Sn)"}, "Sn1": {"Vzz_1e21_V_per_m2": -11.0, "asymmetry": 0.52}, "Sn2": {"Vzz_1e21_V_per_m2": 8.66, "asymmetry": 0.92}}}, "structure": {"cell": {"a": 4.004, "b": 8.431, "c": 6.004}, "sites": [["Rh", "2a", 0, 0.0387, 0], ["Pt", "2a", 0, 0.3335, 0.4525], ["Pt", "2b", 0.5, 0.171, 0.709], ["Pt", "2b", 0.5, 0.4573, 0.1679], ["Sn", "2a", 0, 0.3447, 0.8997], ["Sn", "2b", 0.5, 0.1424, 0.2673]], "relaxed_in": "r²SCAN", "starting_structure": "a calculated one from the Alexandria database"}, "ground_state": {"method": "r²SCAN", "program": "dft", "energy_above_hull_meV_per_atom": 77, "magnetic_order": "none"}, "notes_on_the_results": {"notes": ["By Löwdin's projections in the DFT code, Pt1's d orbitals hold 9.10 electrons, and dxy + dx²−y² − (dxz + dyz)/2 − dz² is −0.01, with z along the axis of Vzz; Pt2's d orbitals hold 9.09 electrons, and dxy + dx²−y² − (dxz + dyz)/2 − dz² is 0.00, with z along the axis of Vzz; Pt3's d orbitals hold 9.13 electrons, and dxy + dx²−y² − (dxz + dyz)/2 − dz² is −0.01, with z along the axis of Vzz. These counts move charge from anions to cations, so they compare only between sites with like neighbours, and to about 0.03 electron. A positive imbalance makes Vzz more positive, but uneven p orbitals, which aren't counted, often outweigh it.", "The gradient at Pt1, Pt2 and Pt3 is what is left of large parts that cancel.", "At Rh, Sn1 and Sn2, a coarser mesh of k-points may change the gradient by up to a quarter, or by 0.04 × 10²¹ V/m² where it is small.", "We haven't compared a gradient at Pt1, Pt2 and Pt3 with measurement, so the known error doesn't cover it.", "Where the asymmetry is near 1, Vzz's sign and axis say little."]}, "run_times": {"this_property": ["r²SCAN single point with electric field gradients (12 atoms, 936 k-points): 2.0 min on 4 vCPUs (Intel Xeon).", "r²SCAN single point with electric field gradients on a coarser k-mesh as a check (12 atoms, 420 k-points): 1.9 min on 4 vCPUs (Intel Xeon).", "r²SCAN single point (12 atoms, 420 k-points): 2.8 min on 4 vCPUs (Intel Xeon).", "Together these used 27 vCPU-minutes."]}}